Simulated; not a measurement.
{"formula": "VCo2Pd", "space_group": "R-3m", "property": "magnetocrystalline anisotropy and orbital moments", "method": {"name": "r²SCAN with spin–orbit coupling, in the projected form, by second variation, summed by tetrahedra, without the spins' canting", "program": "dft", "known_error": "On 20 ferromagnetic metals in our tests, given their measured structures and orders, it had the measured easy direction for 16 and the anisotropy constant within a factor of two for 10, but another order can reverse its sign. r²SCAN has no unique form for spins that can tilt. On 60 random magnets with small cells, in the DFT code but with smearing, older PAW data and coarser k-meshes, the spin–orbit part in its multicollinear form, which we trust less, differed from the projected form's by a median of 21%, and had the other sign for 6."}, "notes": ["The anisotropy field is 2K/M, the magnetic hardness is √(K/μ₀M²), and the bound on the energy product is for a coercivity as large as that field.", "The anisotropy is for 0 K, and includes the dipolar energy. We haven't tested the orbital moments against measurements.", "The remaining notes are on the crystal's structure and ground state.", "r²SCAN puts the magnetic metals Cr, Fe and Co too low in energy beside many of their compounds, so one that has been made can seem unstable, most of all where that element is among its competing phases.", "r²SCAN can give a metal moments that are too large, or that the real one lacks, and can choose the wrong order."], "structure": {"cell": {"a": 5.206, "c": 18.888}, "sites": [["V", "3a", 0, 0, 0], ["V", "6c", 0, 0, 0.2131], ["Co", "18h", 0.1641, 0.8359, 0.5523], ["Pd", "9e", 0.5, 0, 0]], "relaxed_in": "r²SCAN", "starting_structure": "a guess, made by putting other elements into another crystal's structure, and relaxing or resizing it with learned potentials"}, "values": {"anisotropy_constant_MJ_per_m3": 0.78, "anisotropy_energy_meV_per_magnetic_atom": 0.08, "easy_axis": "c", "direction_is_clear_of_the_k_point_error": true, "anisotropy_field_T": 7.5, "magnetic_hardness_parameter": 3.76, "bound_on_the_energy_product_kJ_per_m3": 14, "spin_magnetisation_T": 0.26, "orbital_moments_μB": {"spins along c": {"V1": -0.003, "V2": -0.023, "Co": 0.065, "Pd": 0.011}, "spins along a": {"V1": -0.026, "V2": -0.019, "Co": 0.061, "Pd": 0.009}}}, "ground_state": {"method": "r²SCAN", "program": "dft", "energy_above_hull_meV_per_atom": 85, "magnetic_order": "ferrimagnetic"}, "notes_on_the_results": {"notes": ["In the calculated order, spins are opposed in all of the Co–V2 pairs at 2.41 Å and in none of the Co–Co pairs at 2.47 Å. An element's sites are numbered as they come in the structure. The real crystal's pattern can be another.", "Spin–orbit coupling is added to the collinear state by second variation. In r²SCAN the spin moments within atomic spheres are V1 −1.70, V2 −1.35, Co 1.50, Pd 0.07 μB. The magnetic atoms are taken to be those of V1, V2 and Co.", "The easy axis is c. Spins at right angles to it, along a, cost 0.080 meV per magnetic atom more, so K = 0.78 MJ/m³, to within about 0.01 from the k-points and how they are summed.", "In meV per magnetic atom, the energy along a less that along c is made of +0.086 from spin–orbit coupling in second variation with smearing, +0.001 from removing the smearing and −0.006 from the dipolar fields between the atoms (without a sample's shape). Half the change in each element's spin–orbit energy is V −0.007, Co +0.022, Pd +0.070. That splits what two elements cause together equally between them, and would add up to the first part if second order were exact.", "Orbital moments are means over a site's atoms, projected on orthogonalised (Löwdin) atomic orbitals, in second variation, and positive where parallel to the atom's spin.", "The dipolar part is summed over the spin density of the run without spin–orbit coupling. It leaves out each atom's field on itself, taking an atom to be all the points that lie nearest to it.", "In its projected form, r²SCAN sees the spin density only along the direction that is being tested, so a tilt of the spins away from that direction has no exchange field. Symmetry lets the spins cant when they lie along some of these directions. The projected form leaves out the energy of that canting, which can exceed the whole anisotropy, and reverse its sign.", "The finest k-mesh has 1,960 points. The directions' energies are summed on it by tetrahedra, which have no smearing but converge more slowly with the k-mesh. The density, the spin and orbital moments and the elements' shares have a Gaussian smearing of 0.1 eV. The PAW data and the cutoff, of 561 eV, are the defaults of the DFT code."]}, "run_times": {"this_property": ["r²SCAN single point (12 atoms, 245 k-points, spin-polarised): 22 s on 4 vCPUs (Intel Xeon).", "NumPy and SciPy, dipolar sum over the spin density: 5 s on 4 vCPUs (Intel Xeon).", "r²SCAN single point with force-theorem magnetic anisotropy, continued from the converged state (12 atoms, 245 k-points, 1,960-point k-mesh for the non-self-consistent bands, spin-polarised): 3.8 min on 4 vCPUs (Intel Xeon).", "Together these used 17 vCPU-minutes."]}}